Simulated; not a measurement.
{"title": "Ge dissolved in HfC", "series": ["Ge in conducting carbides, between the sites", "Ge in conducting carbides, on a metal's site", "Ge in conducting carbides, on a non-metal's site", "Guests in HfC, between the sites", "Guests in HfC, on the C site", "Guests in HfC, on the Hf site"], "method": "Plane-wave PAW DFT in our DFT code, in a neutral periodic cell of the ideal crystal, of fixed size, at 0 K, with no zero-point energy or spin–orbit coupling. The learned potential PET-OMat-S 1.0 proposed starting structures, and gives none of the values. r²SCAN relaxed them with quicker settings: a 2×2×2 k-mesh, a smearing of 0.2 eV, coarser grids, larger cores for a host's late metals, and plane waves that fade out around 390 eV. r²SCAN's energies are single points at those structures, on a 5×5×5 mesh (interpolated from a coarser one) with that cutoff at 390 eV and a search for lower electronic and magnetic states, and are extrapolated from a smearing of 0.1 eV to none. PBEsol, RPBE and optB86b-vdW gave single points on the coarse mesh, with spin only where r²SCAN has moments and with those structures stretched to each one's own lattice, and take r²SCAN's correction for the mesh.", "definitions": "A solution energy is that of putting one guest atom in the crystal, and is positive where that costs energy. The guest comes from diamond-cubic Ge. A removed host atom goes to a reservoir at either of two limits. Each is where the host meets that pure element (hexagonal close-packed Hf; diamond) or, if that comes first, where the other element's vacancies cost nothing. Each method has its own limits, which are named as in r²SCAN. These are outer bounds, which ignore antisites, the host's other compounds and any that the guest would form. A relaxation volume is by how much the defect would swell a free crystal, from the cell's pressure. The strain energy is roughly what that swelling would take off the solution energy, and hasn't been taken off. A route's highest saddle includes the making of any vacancy, and so is its activation energy in equilibrium, along its easiest direction. Routes and sites that aren't listed aren't compared, and may be lower.", "known_errors": "These solution energies haven't been checked against measurements. Interstitials' barriers in compounds haven't been checked against measurements. In compounds, activation energies were on average 51% off the measured ones, and 9 of 10 were too high. That misses our mark for the values. In tests, a final mesh 1.6 times as dense moved 9 solution energies by 0.03 eV on average (0.9% of their size, and 0.06 eV at most). Cells of twice the size moved 15 solution energies by 0.05 eV on average (1.4% of their size, and 0.19 eV at most). VASP in our DFT code's place moved 9 solution energies by 0.01 eV on average (0.3% of their size, and 0.03 eV at most).", "doubts": ["Some of these results are doubtful; see the notes after them."], "host": {"name": "HfC", "structure": "rock salt", "space_group": "Fm-3m (225)", "r²SCAN lattice constants, Å": [4.641, 4.641, 4.641], "r²SCAN bulk modulus, GPa": 245, "supercell": "128 sites, at least 13.13 Å from their images", "formation energy, eV per atom": {"r²SCAN": -1.14, "PBEsol": -1.0, "RPBE": -0.97, "optB86b-vdW": -1.05}, "r²SCAN mean Bader charges, e": {"Hf": 2.07, "C": -2.07}, "r²SCAN chemical potentials, in eV from the pure elements'": {"Hf-rich (where C vacancies cost nothing)": {"Hf": -0.84, "C": -1.44}, "C-rich": {"Hf": -2.28, "C": 0.0}}}, "sites": {"on the Hf site": {"solution energy, eV": {"against pure Hf": {"r²SCAN": 6.91, "PBEsol": 6.53, "RPBE": 6.44, "optB86b-vdW": 6.61}, "Hf-rich (where C vacancies cost nothing)": {"r²SCAN": 6.08, "PBEsol": 5.74, "RPBE": 5.61, "optB86b-vdW": 5.93}, "C-rich": {"r²SCAN": 4.63, "PBEsol": 4.52, "RPBE": 4.49, "optB86b-vdW": 4.51}}, "agreement": "r²SCAN, PBEsol, RPBE and optB86b-vdW put its value against pure Hf from 6.44 to 6.91 eV, a spread of 7% of r²SCAN's value.", "in r²SCAN": {"guest's nearest atoms' distances, Å": {"C": [2.29, 2.29, 2.29, 2.3, 2.3, 2.31]}, "guest's Bader charge, e": 1.39, "guest's Bader volume, Å³": 10.8, "guest's moment, μB": 0.0, "relaxation volume, Å³": -2.7, "those distances in the perfect crystal, Å": {"C": [2.32, 2.32, 2.32, 2.32, 2.32, 2.32]}, "guest's distance from the site, Å": 0.01, "largest move of a host atom, Å": 0.02, "strain energy of the fixed cell, eV": 0.0, "atoms around the guest (x y z from it, Å)": "C -2.29 0.00 0.00; C 0.00 0.00 2.29; C 0.01 -2.29 0.00; C 0.00 2.30 0.00; C 0.01 0.00 -2.30; C 2.31 0.00 0.00; Hf -2.31 -2.31 0.00; Hf -2.31 0.00 2.31; Hf 0.01 -2.31 2.31; Hf 0.00 2.31 2.31; Hf -2.31 0.00 -2.32; Hf -2.31 2.32 0.00; Hf 2.32 0.00 2.31; Hf 0.01 -2.31 -2.32; Hf 2.32 -2.31 0.00; Hf 2.32 2.31 0.00; Hf 0.01 2.32 -2.32; Hf 2.32 0.00 -2.32"}}, "on the C site": {"solution energy, eV": {"against pure C": {"r²SCAN": 3.54, "PBEsol": 3.19, "RPBE": 3.38, "optB86b-vdW": 3.34}, "Hf-rich (where C vacancies cost nothing)": {"r²SCAN": 2.1, "PBEsol": 1.97, "RPBE": 2.26, "optB86b-vdW": 1.92}, "C-rich": {"r²SCAN": 3.54, "PBEsol": 3.19, "RPBE": 3.38, "optB86b-vdW": 3.34}}, "agreement": "r²SCAN, PBEsol, RPBE and optB86b-vdW put its value against pure C from 3.19 to 3.54 eV, a spread of 10% of r²SCAN's value.", "in r²SCAN": {"guest's nearest atoms' distances, Å": {"Hf": [2.49, 2.49, 2.49, 2.49, 2.49, 2.49]}, "guest's Bader charge, e": -1.35, "guest's Bader volume, Å³": 18.7, "guest's moment, μB": 0.0, "relaxation volume, Å³": 13.1, "those distances in the perfect crystal, Å": {"Hf": [2.32, 2.32, 2.32, 2.32, 2.32, 2.32]}, "guest's distance from the site, Å": 0.0, "largest move of a host atom, Å": 0.17, "strain energy of the fixed cell, eV": 0.08, "atoms around the guest (x y z from it, Å)": "Hf 0.00 2.49 0.00; Hf -2.49 0.00 0.00; Hf 2.49 0.00 0.00; Hf 0.00 0.00 2.49; Hf 0.00 0.00 -2.49; Hf 0.00 -2.49 0.00; C 0.00 -2.34 -2.34; C 2.34 0.00 2.34; C -2.34 0.00 -2.34; C -2.34 -2.34 0.00; C 0.00 2.34 2.34; C 2.34 2.34 0.00; C 0.00 -2.34 2.34; C -2.34 0.00 2.34; C 2.34 0.00 -2.34; C 2.34 -2.34 0.00; C -2.34 2.34 0.00; C 0.00 2.34 -2.34"}}, "added, as an interstitial": {"solution energy, eV": {"r²SCAN": 6.89, "PBEsol": 6.35, "RPBE": 6.56, "optB86b-vdW": 6.64}, "agreement": "r²SCAN, PBEsol, RPBE and optB86b-vdW put it from 6.35 to 6.89 eV, a spread of 8% of r²SCAN's value.", "in r²SCAN": {"form": "The guest is on a site of C, 0.1 Å from its centre. An atom of C (2.1 Å from the guest) lies off the sites, 1.55 Å from an atom of C.", "guest's nearest atoms' distances, Å": {"C": [2.07], "Hf": [2.51, 2.51, 2.52, 2.52, 2.56, 2.57]}, "guest's Bader charge, e": -0.89, "guest's Bader volume, Å³": 17.0, "guest's moment, μB": 0.0, "relaxation volume, Å³": 19.7, "atoms around the guest (x y z from it, Å)": "C -1.02 -1.02 1.49; Hf 2.50 0.01 -0.09; Hf 0.01 2.50 -0.09; Hf -2.51 -0.04 -0.17; Hf -0.04 -2.51 -0.17; Hf -0.01 -0.01 -2.56; Hf 0.26 0.26 2.54; C -2.11 -0.16 2.17; C -0.16 -2.11 2.17; C 2.32 -2.34 -0.10; C -2.34 2.32 -0.10; C 0.03 2.41 2.26; C 2.41 0.03 2.26; C 2.34 2.34 -0.10; C 2.33 0.00 -2.42; C 0.00 2.33 -2.42; C -2.34 -0.01 -2.43; C -0.01 -2.34 -2.43; C -2.43 -2.43 -0.17", "strain energy of the fixed cell, eV": 0.19}}}, "compared": {"Hf-rich (where C vacancies cost nothing)": {"lowest of these sites": {"r²SCAN": "C site", "PBEsol": "C site", "RPBE": "C site", "optB86b-vdW": "C site"}, "each route's highest saddle over the guest on its lowest site, or in a pair with a vacancy where that lies lower, eV": {"as an interstitial": {"r²SCAN": 7.8, "PBEsol": 7.77, "RPBE": 7.35, "optB86b-vdW": 7.87}, "by Hf vacancies": {"r²SCAN": 15.43, "PBEsol": 15.14, "RPBE": 13.81, "optB86b-vdW": 15.5}, "by C vacancies": {"r²SCAN": 3.6, "PBEsol": 3.46, "RPBE": 3.24, "optB86b-vdW": 3.54}}, "such a pair's depth under the lowest site, with its vacancy paid for and with no clusters, eV": {"on C sites": {"r²SCAN": 0.13, "PBEsol": 0.13, "RPBE": 0.12, "optB86b-vdW": 0.13}}, "lowest of these routes": {"r²SCAN": "by C vacancies", "PBEsol": "by C vacancies", "RPBE": "by C vacancies", "optB86b-vdW": "by C vacancies"}}, "C-rich": {"lowest of these sites": {"r²SCAN": "C site", "PBEsol": "C site", "RPBE": "C site", "optB86b-vdW": "C site"}, "each route's highest saddle over the guest on its lowest site, eV": {"as an interstitial": {"r²SCAN": 6.22, "PBEsol": 6.42, "RPBE": 6.11, "optB86b-vdW": 6.33}, "by Hf vacancies": {"r²SCAN": 10.96, "PBEsol": 11.36, "RPBE": 10.32, "optB86b-vdW": 11.12}, "by C vacancies": {"r²SCAN": 4.91, "PBEsol": 4.55, "RPBE": 4.24, "optB86b-vdW": 4.83}}, "lowest of these routes": {"r²SCAN": "by C vacancies", "PBEsol": "by C vacancies", "RPBE": "by C vacancies", "optB86b-vdW": "by C vacancies"}}}, "notes_on_the_results": {"doubts": ["The route by Hf vacancies has doubts, which its own record lists."]}, "run_times": ["r²SCAN relaxation of the perfect supercell, in our DFT code (128 atoms): 133 s on 16 vCPUs (AMD EPYC).", "r²SCAN single points at the full cutoff, on the fine mesh with a search for lower electronic states, and on the coarse mesh, in our DFT code (128 atoms): 695 s on 32 vCPUs (AMD EPYC).", "single points in PBEsol, RPBE, optB86b-vdW, in our DFT code (128 atoms): 339 s on 8 vCPUs (AMD EPYC).", "relaxations of a reference crystal or molecule in each functional, in our DFT code, 8 runs (2 to 8 atoms): 4 to 20 s each on 8 vCPUs (AMD EPYC).", "a search for single sites' forms with the learned potential PET-OMat-S 1.0, which only proposes structures, 2 runs (128 atoms): 65 to 77 s each on 4 vCPUs (AMD EPYC).", "r²SCAN relaxations of one site, in our DFT code, 2 runs (128 atoms): 174 to 189 s each on 8 vCPUs (AMD EPYC 9755).", "r²SCAN single points at the full cutoff, on the fine mesh with a search for lower electronic states, and on the coarse mesh, in our DFT code, 5 runs (128 to 129 atoms): 35 to 50 s each on one H100.", "single points in PBEsol, RPBE, optB86b-vdW, in our DFT code, 3 runs (128 to 129 atoms): 15 to 21 s each on one H100.", "a search for forms and paths with the learned potential PET-OMat-S 1.0, which only proposes structures (129 atoms): 863 s on 8 vCPUs (AMD EPYC).", "a stretch of the search for the lowest path, which is many r²SCAN relaxations and elastic bands, in our DFT code (129 atoms): 71 s on one H100."]}